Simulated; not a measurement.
{"title": "Dissociative adsorption, on bare W(110): WCl₅ dissociates at its bond to Cl", "sort": "dissociative adsorption", "process": "Steps of this sort occur in chemical vapour and atomic layer deposition. These molecules and this surface are one of many combinations that were calculated for comparison, and need not be a working process.", "equation": "WCl₅ → WCl₄* + Cl*", "notation": "A star marks what is bound to the surface.", "surface": "bare W(110)", "molecules": ["WCl₅, tungsten pentachloride"], "series": [{"series": "on several surfaces: WCl₅ dissociates at its bond to Cl", "what_changes": "the surface", "here": "bare W(110)"}, {"series": "on bare W(110): MCl₅ dissociates at its bond to Cl", "what_changes": "the central atom M", "here": "W"}, {"series": "on bare W(110): WCl₅ loses one Cl after another, the first as it arrives from the gas", "what_changes": "the number of ligands already lost", "here": 0}], "method": {"slab": "The slab was cut from the bulk crystal, with 4 atomic layers. The lowest 2 are held at the bulk's places. The cell has r²SCAN+rVV10's own lattice constants. For this record DFT relaxed all but the 32 held atoms of the slab's 64 (W₆₄), in a periodic cell of 10.95 by 10.95 Å at 109° (1.13 nm²) that is 27.5 Å high.", "dft": "Plane-wave PAW DFT in our DFT code, with a cutoff of 510 eV (around which the plane waves fade out), a 3×3 mesh of k-points centred on Γ, Gaussian smearing of 0.2 eV and a dipole correction. Each gas is one molecule in a box, at the same cutoff. Structures were converged on r²SCAN+rVV10's own forces, to 0.03 eV/Å unless a doubt says otherwise, by our optimiser, in which a learned potential only chooses the next point. Each energy is then a single point with a search for lower electronic states, magnetic ones included. The values in rev-vdW-DF2 and RPBE are such single points on r²SCAN+rVV10's structures, and not those methods' own minima or saddles. RPBE has no dispersion term, so can put a state that dispersion binds, as it does a large adsorbed molecule, far too high.", "search": "Paths were searched with the potential PET-MAD (PET-MAD-S 1.6, learned from r²SCAN without spin), with D3(BJ) added. From 8 choices of reacting atoms it relaxed 215 poses with the bonds half made, tried to climb from 32 of them to saddles, and drove the bonds from 20 other starts, and found 18 paths, repeats included. The choices were of these sorts: over one W atom; with the molecule's W brought to a W atom bonded to ten W, and its Cl to a W atom bonded to ten W; with only the ligand brought to a W atom bonded to ten W. A second learned potential made 184 further searches for saddles and relaxed 200 poses of the adsorbed gas. 10 of the lowest paths were then tried in DFT. The record gives one that runs downhill from the gas if there is one, and otherwise the lowest, preferring those without side reactions. A lower path, or another reaction altogether, may exist. Any barrier between the gas and the path's start wasn't searched for in DFT.", "zero_point_terms": "They are harmonic, from the vibrations of 8 atoms at and around the reacting bonds, with all the others held. Each is for r²SCAN+rVV10's own states, and needn't suit a method whose value is between others.", "warnings": "The optimiser's points go through the program's interface for dynamics, which can warn of a trajectory's energy whenever the search jumps to an unrelated structure. A real change of electronic state at a given structure shows against its single point, and is then listed as a doubt."}, "known_errors": ["This sort of step missed our check against measurements. Against 10 barriers from the gas to the dissociation of H₂, CH₄ and NH₃ on elemental metals, derived from experiments, r²SCAN+rVV10 was off by 0.34 eV on average (55% of their mean size), and too low in 9. Of 24 differences over 0.3 eV between those cases, r²SCAN+rVV10 had the right sign in 24, and was off by 0.26 eV (35%) on average. Most of the references are for a rigid face, where ours relaxes. That of H₂ on Ru is on the way in from the gas, where ours is a later saddle. No precursor was checked.", "In 97 random steps of this kind, searched with one potential, a second search with twice the tries found a path more than 0.1 eV lower, or one with no barrier, in 16, where barriers averaged 0.9 eV. Three slower ones hadn't ended, and neither search can find a mechanism that wasn't among its routes.", "On our structures, mostly of non-metals, VASP's single points repeated 133 of r²SCAN+rVV10's barriers to 0.008 eV on average (1% of their mean size), and 159 reaction energies to 0.012 eV (1%). A finer k-mesh moved such values by under 0.01 eV on average (under 1%), and by 0.17 eV at most.", "Energies are electronic ones, extrapolated to no smearing, with no zero-point, thermal or entropy terms and no spin–orbit coupling. They hold for this slab and coverage, and the slab's size wasn't varied for this case."], "reacting_bonds": {"site_and_mechanism": "with the molecule's W brought to a W atom bonded to ten W, and its Cl to a W atom bonded to ten W", "bonds_to_break": ["W65–Cl67"], "pairs_that_the_search_drew_together": ["W65–W52", "Cl67–W53"]}, "outcome": "No barrier was found along this path. DFT followed it downhill to the reacted state. It starts 6.13 eV below the reactants apart, with the gas's nearest atom 2.4 Å from one of the surface's. That took a rough scan of the bonds' lengths out of a shallow minimum, which rose by no more than 0.01 eV.", "values": [{"quantity": "barrier from the path's start to its end", "definition": "No saddle was found, in r²SCAN+rVV10. The other methods didn't test that.", "eV": {"r²SCAN+rVV10": 0.0}}, {"quantity": "adsorption energy", "definition": "The energy of the path's start less that of the reactants apart. It's negative where the gas binds, before it reacts. Only places near the reacting sites were searched.", "eV": {"r²SCAN+rVV10": -6.13, "rev-vdW-DF2": -5.65, "RPBE": -3.54}, "agreement": "The slab's 2 methods with dispersion agree on the sign, and span 0.48 eV, or 8% of r²SCAN+rVV10's value. RPBE, without dispersion, has the same sign as r²SCAN+rVV10.", "zero_point_term_to_add_eV": {"r²SCAN+rVV10": 0.02}}, {"quantity": "reaction energy", "definition": "The energy of the path's end less that of the reactants apart. It's negative where the step releases energy. The product is the minimum in which this path ends, and may not be the lowest.", "eV": {"r²SCAN+rVV10": -6.47, "rev-vdW-DF2": -5.94, "RPBE": -3.87}, "agreement": "The slab's 2 methods with dispersion agree on the sign, and span 0.53 eV, or 8% of r²SCAN+rVV10's value. RPBE, without dispersion, has the same sign as r²SCAN+rVV10.", "zero_point_term_to_add_eV": {"r²SCAN+rVV10": 0.03}}, {"quantity": "reaction energy to the lowest product found", "definition": "The same equation's energy, to the lowest product of a separate search over sites and conformers, which a learned potential proposed and DFT relaxed. No path to that product was calculated. This case's series take this value. Its route or site, before it relaxed: with the molecule's W brought to a W atom bonded to ten W, and its Cl to a W atom bonded to ten W. In it W65 is bonded to Cl69, Cl70, Cl66, W56, W51, Cl68, W55 and W52; Cl67 is bonded to W63, W59 and W64.", "eV": {"r²SCAN+rVV10": -7.04, "rev-vdW-DF2": -6.5, "RPBE": -4.14}, "agreement": "The slab's 2 methods with dispersion agree on the sign, and span 0.54 eV, or 8% of r²SCAN+rVV10's value. RPBE, without dispersion, has the same sign as r²SCAN+rVV10."}], "notes": ["DFT's first path had no barrier, and ended on the surface, before anything left, at -6.47 eV from the reactants apart in r²SCAN+rVV10. It then tried the proposed paths whose products the potential put lower. That gave a path whose saddles and end reach -6.06 eV, and whose last energy, with any further reactions, is -6.26 eV. It was less sound or not clearly better, so this record gives the first. The first's last energy is -6.47 eV."], "states": {"about": "All of these are r²SCAN+rVV10's, unless a key names another method. An atom's number is its place in the cell, and a bonded neighbour is any atom within about 1.3 times the sum of the covalent radii, which at a saddle can be a mere contact. Energies count from the surface before the step, with any arriving gas far away. Atoms' moments are Hirshfeld's. Where a molecule has no bound empty level, its LUMO is a state of its box. A d band's centre is taken from 10 eV below the Fermi level to 5 eV above. The dipole is the whole cell's, and is positive where its positive end is on top.", "in_order": [{"state": "the surface before the step", "is": "a minimum", "bonded_neighbours_Å": {"W52": "10 W at 2.68 to 3.16", "W53": "10 W at 2.68 to 3.16"}, "bader_charges_e": {"W52": -0.06, "W53": -0.06}, "work_function_eV": 4.99, "d_band_centres_from_the_fermi_level_eV": {"W52": -0.2, "W53": -0.2}, "dipole_e_Å": 0.06}, {"state": "the arriving gas", "is": "a molecule of WCl₅", "lengths_Å": {"W65–Cl67": 2.24}, "bonded_neighbours_Å": {"W65": "Cl70 2.23, Cl69 2.23, Cl67 2.24, Cl68 2.31, Cl66 2.31", "Cl67": "W65 2.24"}, "bader_charges_e": {"W65": 2.25, "Cl67": -0.43}, "moments_muB": {"molecule": 1.0, "W65": 0.74}, "homo_lumo_gap_eV": {"r²SCAN+rVV10": 0.53}}, {"state": "the path's start", "is": "a minimum", "energy_eV": -6.13, "lengths_Å": {"W65–Cl67": 2.56, "W65–W52": 2.89, "Cl67–W53": 2.74}, "bonded_neighbours_Å": {"W52": "Cl68 2.45, 11 W at 2.69 to 3.18", "W53": "10 W at 2.70 to 3.18, Cl67 2.74", "W65": "Cl70 2.38, Cl68 2.45, Cl66 2.47, Cl67 2.56, Cl69 2.57, W51 2.71, W56 2.71, W52 2.89, W55 3.18", "Cl67": "W56 2.51, W65 2.56, W53 2.74"}, "bader_charges_e": {"W52": 0.27, "W53": 0.08, "W65": 1.23, "Cl67": -0.58, "sum over the atoms from the gas": -1.66}, "moments_muB": {"cell": 0.61, "W52": -0.02, "W53": -0.01, "W65": 0.59, "Cl67": 0.02}, "work_function_eV": 5.52, "dipole_e_Å": -0.27, "other_bonds_since_the_reactants": "W51–W65, W51–Cl69, W52–Cl68, W55–W65, W55–Cl66, W56–W65, W56–Cl67 and W63–Cl69 formed"}, {"state": "the path's end", "is": "a minimum", "energy_eV": -6.47, "lengths_Å": {"W65–Cl67": 3.35, "W65–W52": 3.15, "Cl67–W53": 2.44}, "bonded_neighbours_Å": {"W52": "Cl68 2.47, 11 W at 2.73 to 3.22", "W53": "Cl67 2.44, 10 W at 2.66 to 3.21", "W65": "Cl70 2.32, Cl69 2.38, Cl68 2.44, Cl66 2.45, W56 2.64, W51 2.83, W55 2.97, W52 3.15", "Cl67": "W53 2.44, W57 2.50, W56 2.62"}, "bader_charges_e": {"W52": 0.3, "W53": 0.15, "W65": 1.19, "Cl67": -0.61, "sum over the atoms from the gas": -1.7}, "moments_muB": {"cell": 0.71, "W52": -0.01, "W53": 0.0, "W65": 0.63, "Cl67": 0.0}, "work_function_eV": 5.08, "dipole_e_Å": 0.0, "other_bonds_since_the_reactants": "W51–W65, W51–Cl69, W52–Cl68, W55–W65, W55–Cl66, W56–W65, W56–Cl67 and W57–Cl67 formed"}]}, "structures": {"about": "Positions in Å of the reacting groups and the atoms that hold them, with the vacuum along +z. The slab is periodic in its plane, so two bonded atoms may be printed a cell apart. The minima and saddles are r²SCAN+rVV10's.", "the path's start": "W51 5.45 -0.04 12.66; W52 4.57 2.58 12.64; W53 6.38 5.19 12.68; W55 8.15 0.04 12.82; W56 7.33 2.62 12.66; W57 9.16 5.17 12.60; W63 2.71 0.00 12.68; W65 6.13 1.47 14.81; Cl66 8.11 0.07 15.25; Cl67 7.23 3.79 14.88; Cl68 4.13 2.88 15.03; Cl69 4.30 -0.33 14.87; Cl70 6.07 1.51 17.18", "the path's end": "W51 5.44 -0.06 12.69; W52 4.59 2.54 12.78; W53 6.34 5.23 12.64; W55 8.18 0.02 12.77; W56 7.34 2.57 12.73; W57 9.16 5.16 12.64; W63 2.70 -0.01 12.62; W65 6.56 1.31 14.90; Cl66 8.40 -0.29 15.19; Cl67 7.68 4.45 14.52; Cl68 4.58 2.70 15.24; Cl69 5.10 -0.56 15.10; Cl70 7.38 2.22 16.87"}, "run_times": ["search for the step's paths with the learned potential PET-MAD and D3(BJ) (70 atoms): 2,099 s on 16 vCPUs (AMD EPYC).", "first guesses at the step's saddles with the learned potential PET-MAD and D3(BJ) (70 atoms): 297 s on 16 vCPUs (AMD EPYC).", "searches for saddles and their ends with a learned potential, and not DFT, 3 runs (70 atoms): 32 to 199 s each on one shared H100.", "turning groups about their bonds, with no energies: 3 s on 4 vCPUs (AMD EPYC).", "relaxations with a learned potential, and not DFT, 2 runs (70 atoms): 42 to 52 s each on one shared H100.", "checks of the proposed structures with the learned potential PET-MAD and D3(BJ), 2 runs (70 atoms): 15 to 131 s each on 8 vCPUs (AMD EPYC, Intel Xeon).", "r²SCAN+rVV10 relaxation in our DFT code, with the learned potential PET-MAD choosing the steps (64 atoms): 101 s on 16 vCPUs (AMD EPYC).", "r²SCAN+rVV10 single point in our DFT code, with a search for lower electronic states (64 atoms): 488 s on 16 vCPUs (AMD EPYC).", "r²SCAN+rVV10 relaxation of a molecule in our DFT code, with the learned potential PET-MAD choosing the steps (6 atoms): 114 s on 8 vCPUs (AMD EPYC).", "r²SCAN+rVV10 single point of a molecule in our DFT code, with a search for lower electronic states (6 atoms): 55 s on 8 vCPUs (AMD EPYC).", "r²SCAN+rVV10 search for saddles and their ends in our DFT code, with the learned potential PET-MAD choosing the steps, 4 runs (70 atoms): 891 to 54,482 s each on 32 vCPUs (AMD EPYC, Intel Xeon).", "r²SCAN+rVV10 single point in our DFT code, with a search for lower electronic states, 13 runs (70 atoms): 211 to 790 s each on 32 vCPUs (AMD EPYC, Intel Xeon).", "r²SCAN+rVV10 relaxation in our DFT code, with the learned potential PET-MAD choosing the steps, 8 runs (70 atoms): 543 to 3,203 s each on 32 vCPUs (AMD EPYC, Intel Xeon).", "search for the lowest product with the learned potential PET-MAD and D3(BJ) (70 atoms): 278 s on 16 vCPUs (AMD EPYC).", "rev-vdW-DF2 single point in our DFT code, with a search for lower electronic states, 2 runs (64 to 70 atoms): 301 to 390 s each on 16 vCPUs (AMD EPYC).", "RPBE single point in our DFT code, with a search for lower electronic states, 2 runs (64 to 70 atoms): 257 to 322 s each on 16 vCPUs (AMD EPYC).", "rev-vdW-DF2 single point of a molecule in our DFT code, with a search for lower electronic states (6 atoms): 60 s on 8 vCPUs (AMD EPYC).", "RPBE single point of a molecule in our DFT code, with a search for lower electronic states (6 atoms): 35 s on 8 vCPUs (AMD EPYC).", "rev-vdW-DF2 single points on 2 structures in our DFT code, with a search for lower electronic states (70 atoms): 930 s on 32 vCPUs (Intel Xeon).", "RPBE single points on 2 structures in our DFT code, with a search for lower electronic states (70 atoms): 777 s on 32 vCPUs (Intel Xeon).", "r²SCAN+rVV10 force constants by finite differences in our DFT code, 5 runs (70 atoms): 1,352 to 3,016 s each on 32 vCPUs (AMD EPYC, Intel Xeon).", "r²SCAN+rVV10 force constants by finite differences in our DFT code (6 atoms): 316 s on 8 vCPUs (AMD EPYC).", "r²SCAN+rVV10 force constants by finite differences in our DFT code, 2 runs (64 atoms): 248 to 457 s each on 16 vCPUs (AMD EPYC).", "rev-vdW-DF2 single points on 3 structures in our DFT code, with a search for lower electronic states (70 atoms): 594 s on 32 vCPUs (Intel Xeon).", "RPBE single points on 3 structures in our DFT code, with a search for lower electronic states (70 atoms): 626 s on 32 vCPUs (Intel Xeon)."]}